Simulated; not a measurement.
{"formula": "Ti4Ni2N", "space_group": "Fd-3m", "property": "electric field gradients and quadrupole couplings", "method": {"name": "r²SCAN", "program": "our DFT code", "known_error": "In our tests on 74 crystals, 83 quadrupole couplings of various elements lay typically 10% from the measured ones, and within 25% four times in five, though small ones can be far off."}, "notes": ["The gradients are for atoms at rest. Vzz is the tensor's principal value of largest size. A coupling is the size of eQVzz/h, for the isotope's tabulated quadrupole moment Q (Stone, IAEA, INDC(NDS)-0833, 2021). A site's number counts its element's sites in the structure's order.", "The gradient at Ni is less sure than the known error says. In our repeats of gradients over 0.3 × 10²¹ V/m² that passed our other checks, our DFT code's and VASP's sizes differed by over a quarter at 17 of 48 sites of Ni and 12 of 44 of Ir, against 4% of all others."], "caution": "Some of these results are doubtful; see the notes after them.", "structure": {"origin_choice": 2, "cell": {"a": 11.252}, "sites": [["Ti", "16c", 0, 0, 0], ["Ti", "48f", 0.4421, 0.125, 0.125], ["Ni", "32e", 0.212, 0.212, 0.212], ["N", "16d", 0.5, 0.5, 0.5]], "relaxed_in": "r²SCAN", "starting_structure": "a calculated one from the Alexandria database"}, "values": {"sites": {"Ti1": {"Vzz_1e21_V_per_m2": -0.05, "asymmetry": 0.0, "isotope": "49Ti", "quadrupole_coupling_size_MHz": 0.271, "highest_NQR_line_MHz": 0.058}, "Ti2": {"Vzz_1e21_V_per_m2": -5.17, "asymmetry": 0.28, "isotope": "49Ti", "quadrupole_coupling_size_MHz": 30.9, "highest_NQR_line_MHz": 6.57}, "Ni": {"Vzz_1e21_V_per_m2": 0.88, "asymmetry": 0.0, "isotope": "61Ni", "quadrupole_coupling_size_MHz": 3.47, "highest_NQR_line_MHz": 1.73}, "N": {"Vzz_1e21_V_per_m2": 0.33, "asymmetry": 0.0, "Vzz_axis": "along ⟨111⟩", "isotope": "14N", "quadrupole_coupling_size_MHz": 0.162, "highest_NQR_line_MHz": 0.121}}}, "ground_state": {"method": "r²SCAN", "program": "our DFT code", "energy_above_hull_meV_per_atom": 0, "magnetic_order": "none"}, "notes_on_the_results": {"notes": ["Among the atoms of N, Vzz lies along 4 different directions.", "By Löwdin's projections, N's p orbital along the axis of Vzz holds 1.42 electrons, and the two across it 1.43 each on average. These counts move charge from anions to cations, so they compare only between sites with like neighbours, and to about 0.03 electron. In our tests an imbalance of under 0.2 electron followed the gradient poorly.", "At Ti1, Ti2 and Ni, a coarser mesh of k-points may change the gradient by up to a quarter, or by 0.04 × 10²¹ V/m² where it is small."]}, "run_times": {"this_property": ["Our DFT code, r²SCAN single point with electric field gradients (28 atoms, 7×7×7 k-mesh): 8 s on 16 vCPUs (AMD EPYC).", "Our DFT code, r²SCAN single point with electric field gradients (28 atoms, 6×6×6 k-mesh): 63 s on 4 vCPUs (Intel Xeon).", "Our DFT code, r²SCAN single point (28 atoms, 7×7×7 k-mesh): 11 s on 16 vCPUs (AMD EPYC).", "Together these used 9.3 vCPU-minutes."]}}